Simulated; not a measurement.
{"formula": "MgScRhO4", "space_group": "Imma", "property": "electronic permittivity and Born charges", "method": {"name": "HSE06 perturbation theory, with the ions held, on the structure from r²SCAN", "program": "dft", "known_error": "In our tests of HSE06 on 19 crystals without moments, the electronic permittivity was typically 2% from the measured one, and at worst 35% too low."}, "notes": ["The indices and the reflectance, at normal incidence, hold well below the gap and above the vibrations, and the polarisability is by Clausius and Mossotti's relation. A single permittivity is a mean over directions, and the single index and the reflectance follow from the mean electronic permittivity. The principal indices are listed lowest first, and the birefringence is their spread.", "Tensors have x along a and y in the plane of a and b, and a Born tensor is that of the atom at its site's listed position, with a row for each direction of the field. An element's sites are numbered in the structure's order.", "The structure's stability wasn't tested in HSE06.", "The remaining notes are on the crystal's structure and ground state.", "In our tests on compounds of Rh, Ir, Pd, Pt or Au with oxygen or a halogen, the gap in r²SCAN was typically 30 to 50% narrower than HSE06's, which may itself be too wide."], "caution": "Some of these results are doubtful; see the notes after them.", "values": {"electronic_permittivity": 4.29, "refractive_index": 2.07, "principal_refractive_indices": [1.988, 2.044, 2.177], "birefringence": 0.188, "reflectance_below_the_gap": 0.122, "electronic_polarisability_Å3_per_formula_unit": 9.95, "electronic_permittivity_tensor": [[3.95, 0, 0], [0, 4.74, 0], [0, 0, 4.18]], "born_charges_e": [{"site": "Mg", "mean": 2.25, "tensor": [[2.46, 0, 0], [0, 2.0, 0], [0, 0, 2.3]]}, {"site": "Sc", "mean": 3.7, "tensor": [[4.19, 0, 1.47], [0, 3.27, 0], [1.82, 0, 3.66]]}, {"site": "Rh", "mean": 2.12, "tensor": [[1.47, 0, 0], [0, 3.11, 0.25], [0, 0.32, 1.78]]}, {"site": "O1", "mean": -2.07, "tensor": [[-2.04, 0, 0], [0, -1.82, -0.3], [0, -0.14, -2.35]]}, {"site": "O2", "mean": -1.97, "tensor": [[-2.02, 0, -0.07], [0, -2.37, 0], [-0.24, 0, -1.52]]}]}, "structure": {"cell": {"a": 6.171, "b": 6.168, "c": 8.376}, "sites": [["Mg", "4e", 0, 0.25, 0.6334], ["Sc", "4c", 0.25, 0.25, 0.25], ["Rh", "4a", 0, 0, 0], ["O", "8h", 0, 0.0215, 0.2471], ["O", "8i", 0.2249, 0.25, 0.9969]], "relaxed_in": "r²SCAN", "starting_structure": "a calculated one from the Alexandria database"}, "ground_state": {"method": "r²SCAN", "program": "dft", "energy_above_hull_meV_per_atom": 9, "magnetic_order": "none"}, "notes_on_the_results": {"notes": ["Where the gap without exact exchange is narrow or closed, as it is here, HSE06's electronic permittivity can be far off."]}, "run_times": {"this_property": ["HSE06 single point (14 atoms, 4×4×4 k-mesh): 16 s on 16 vCPUs (AMD EPYC).", "HSE06 DFPT permittivity and Born charges with their ground state (14 atoms, 4×4×4 k-mesh, further k-points of its own for the field's response): 77 s on 16 vCPUs (AMD EPYC).", "Together these used 25 vCPU-minutes."]}}